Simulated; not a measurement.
{"material": "amorphous Al₆₁Ti₂₉La₁₀ oxide", "nominal_atomic_percent": {"Al": 23.06, "La": 3.78, "O": 62.19, "Ti": 10.96}, "how_its_cells_were_made": "The learned potential PET-MAD-S 1.6 cooled 6 melts of about 100 atoms (starting temperature 3200 to 3800 K) at 70 to 84 K/ps, with its pressure corrected to DFT's, to 45% of their starting temperature, and then to 300 K in a few ps. VASP, in r²SCAN+rVV10 without spin, then relaxed each glass's atoms and volume at 0 K. Springs kept the hot anions from pairing. So fast a quench leaves more disorder than a real glass has, and the composition may really crystallise or unmix.", "cell": "Number 6 of 6. One cell's values scatter about the glass's.", "atoms_in_the_cell": {"Al": 24, "La": 4, "O": 64, "Ti": 11}, "structure": {"method": "A learned potential's quench, last relaxed in r²SCAN+rVV10 by our DFT code.", "cubic_cell_side_angstrom": 10.479, "positions_angstrom": {"Al": [[9.32, 10.13, 9.77], [8.27, 2.69, 6.16], [10.23, 0.79, 1.59], [4.36, 5.17, 3.51], [0.61, 3.83, 7.72], [9.27, 2.4, 9.25], [3.34, 2.8, 7.93], [9.91, 3.17, 3.76], [8.21, 8.28, 3.79], [7.25, 6.17, 2.66], [6.97, 10.42, 5.51], [9.88, 7.79, 1.29], [7.38, 9.19, 8.12], [7.34, 4.16, 0.47], [4.51, 4.5, 9.86], [5.37, 4.12, 5.89], [9.67, 9.06, 6.37], [10.18, 7.26, 8.58], [2.77, 5.51, 5.78], [10.28, 4.99, 10.14], [2.08, 3.05, 5.35], [0.9, 0.52, 4.71], [2.29, 1.24, 2.55], [0.96, 0.76, 7.61]], "La": [[5.75, 7.55, 5.78], [9.85, 6.05, 5.32], [3.16, 10.13, 10.18], [6.98, 2.4, 3.2]], "O": [[1.45, 7.74, 9.3], [0.09, 4.78, 3.35], [2.68, 1.4, 4.58], [8.76, 4.09, 9.98], [1.25, 4.97, 0.68], [10.18, 0.84, 8.76], [7.89, 8.98, 6.35], [1.82, 2.95, 2.23], [4.43, 5.86, 5.15], [6.26, 5.16, 9.94], [8.73, 6.31, 7.73], [10.03, 9.5, 0.82], [6.79, 9.23, 4.07], [3.82, 0.44, 2.17], [0.47, 3.24, 9.51], [2.71, 4.32, 4.14], [8.29, 7.6, 2.14], [6.5, 2.82, 6.49], [4.11, 1.33, 7.05], [9.31, 8.88, 8.4], [0.84, 0.23, 3.0], [1.2, 4.6, 6.17], [2.79, 4.33, 8.9], [5.45, 3.88, 4.1], [5.34, 0.54, 4.66], [2.68, 8.34, 1.41], [4.97, 3.23, 8.65], [5.49, 6.17, 2.43], [2.78, 1.8, 9.36], [5.22, 8.76, 1.09], [8.98, 1.24, 0.28], [2.94, 6.66, 7.27], [4.17, 8.43, 3.49], [1.65, 2.36, 7.15], [8.11, 1.2, 5.21], [3.73, 3.69, 0.74], [5.31, 0.72, 9.69], [0.36, 7.76, 6.86], [9.37, 2.04, 2.59], [3.04, 6.16, 2.62], [6.22, 5.37, 6.92], [0.06, 0.12, 6.21], [7.56, 9.84, 9.75], [2.09, 9.89, 7.74], [8.63, 3.79, 4.82], [7.61, 6.64, 4.35], [1.97, 6.94, 4.94], [6.59, 2.65, 0.84], [6.42, 7.68, 8.24], [7.79, 4.67, 2.06], [3.89, 6.32, 10.19], [3.62, 3.79, 6.37], [9.71, 6.73, 10.36], [9.43, 3.13, 7.45], [6.66, 0.32, 1.96], [0.52, 5.53, 8.54], [4.03, 8.99, 6.34], [0.52, 2.32, 4.79], [9.68, 8.49, 4.65], [1.47, 1.11, 0.82], [6.36, 0.0, 7.24], [0.59, 7.44, 2.57], [2.02, 9.45, 4.93], [7.52, 1.94, 8.86]], "Ti": [[2.13, 7.99, 3.36], [4.16, 7.29, 1.38], [2.38, 6.26, 9.02], [7.07, 6.0, 8.36], [2.21, 8.4, 6.56], [2.11, 2.97, 0.17], [1.67, 4.78, 2.5], [6.85, 0.9, 0.21], [5.19, 9.78, 2.69], [5.93, 1.71, 8.08], [3.86, 0.26, 5.64]]}}, "density": {"method": "The volume that VASP's r²SCAN+rVV10 gave after the learned potential's quench.", "known_error": "It was 4% from the measured density (root mean square) in 45 oxide glasses and dense films.", "g_per_cm3": 3.97}, "thermal_conductivity": {"method": "Calculated by the harmonic theory of Allen and Feldman, in r²SCAN+rVV10 without spin, by our plane-wave PAW DFT code. That relaxed the cell's atoms again at its volume, to 0.003 eV/Å, and found its force constants by perturbation theory, at 500 eV and Γ. They were interpolated to 4×4×4 wavevectors, with the long-ranged forces of the Born charges. A mode's diffusivity sums its couplings to the others by the heat flux, and we gave that sum's delta function a Gaussian's standard deviation of 1.4 meV, which is four spacings of the lower half of the modes. The modes have Bose–Einstein statistics, and the structure is frozen at every temperature. Anharmonicity, the long free paths of sound waves, any electrons' heat and a film's interfaces are left out.", "known_error": "It usually reads low, and it failed its check on films. For about 55 bulk oxide glasses at room temperature, it gave a median 0.8 of the measured value, and 0.65 to 1.1 for eight in ten. About a quarter of those were measured as diffusivities, which we multiplied by our own heat capacities. For 19 oxide and nitride films the median was 0.8 too, but that range was 0.5 to 1.6, and it predicted the changes between one laboratory's films no better than assuming none. In–Zn and In–Ga–Zn oxides read 0.45 to 0.75, and no oxide of Hf or Zr could be checked. Other temperatures are nearly unchecked, and the cold values can be much lower still, as Si₃N₄'s was at 100 K.", "at_300_k_w_per_m_k": 1.18, "along_x_y_and_z_at_300_k_w_per_m_k": [1.16, 1.22, 1.17], "by_temperature_w_per_m_k": {"100 K": 0.441, "150 K": 0.706, "200 K": 0.915, "250 K": 1.07, "300 K": 1.18, "400 K": 1.33, "500 K": 1.41, "600 K": 1.46}}, "dielectric_response": {"method": "Perturbation theory in r²SCAN+rVV10 by our DFT code, on a shifted 2×2×2 mesh, with the ions' part from the harmonic modes at Γ. One soft mode can dominate that part in a cell.", "known_error": "These weren't themselves checked against measurements. In 356 oxide cells both constants were a median 2% above those of a method in VASP, whose static constant erred by about 25% against measured oxides. That one was 1.6 to 1.8 times too high for five of nine films with much La or Zr, and only 0.4 to 0.6 of the four highest measured constants, those of Nb₂O₅, SrTa₂O₆, LaLuO₃ and a bismuth borate.", "electronic_dielectric_constant": 3.78, "static_dielectric_constant": 15.0, "mean_born_charges_e": {"Al": 2.98, "La": 4.22, "O": -2.14, "Ti": 4.44}}, "run_times": ["r²SCAN+rVV10 relaxation, perturbation theory with a field and Allen–Feldman sums in our DFT code (103 atoms): 409 s on 16 vCPUs (AMD EPYC)."]}